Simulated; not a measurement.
{"formula": "Pd6SnB2", "space_group": "C2/m", "property": "plasma frequency and Fermi velocity", "method": {"name": "r²SCAN", "program": "The DFT code and BoltzTraP2 26.3.1", "known_error": "In our tests on 28 metals, its plasma frequencies missed the measured ones by 13% in the median and were mostly too high, most of all in the magnets Fe and FeSn, at 1.7 and 2.6 times the measured."}, "notes": ["BoltzTraP2 interpolated the bands from 1226 irreducible k-points. The sums over the Fermi surface are at 300 K, without spin–orbit coupling. The plasma frequency is Drude's, unscreened. All electrons are taken to have one mean free path λ, which isn't calculated. Correlations that make electrons heavier are left out."], "values": {"plasma_frequency_eV": 5.71, "rms_fermi_velocity_1e5_m_per_s": 7.62, "resistivity_times_mean_free_path_1e-16_ohm_m2": 12.0, "lowest_plasma_frequency_eV": 4.97, "highest_plasma_frequency_eV": 6.39, "resistivity_times_mean_free_path_along_best_axis_1e-16_ohm_m2": 10.1, "resistivity_times_mean_free_path_along_worst_axis_1e-16_ohm_m2": 15.7}, "structure": {"cell": {"a": 8.734, "b": 3.203, "c": 9.393, "beta": 97.38}, "sites": [["Pd", "4i", 0.0443, 0, 0.2923], ["Pd", "4i", 0.2648, 0, 0.8689], ["Pd", "4i", 0.3458, 0, 0.4291], ["Sn", "2a", 0, 0, 0], ["B", "4i", 0.3006, 0, 0.6518]], "relaxed_in": "r²SCAN", "starting_structure": "a calculated one from the Alexandria database"}, "ground_state": {"method": "r²SCAN", "program": "dft", "energy_above_hull_meV_per_atom": 71, "magnetic_order": "none"}, "notes_on_the_results": {"notes": ["The plasma frequency is 6.39 eV at 4° from the normal to the bc plane, 5.68 along b and 4.97 at 4° from c, with a root mean square of 5.71. On their own k-mesh, these sums have 0.31 states per eV and atom at the Fermi level.", "The resistivity times λ is 10.1 × 10⁻¹⁶ Ω m² normal to the bc plane, 11.4 along b and 15.7 along c, with a harmonic mean of 12.0."]}, "run_times": {"this_property": ["r²SCAN single point with band energies, 5 runs (9 atoms, 384 k-points): from 11 s (bands at 157 k-points) to 23 s (bands at 1,226 k-points) on 16 vCPUs, summing to 81 s.", "BoltzTraP2, band interpolation and Boltzmann transport, 3 runs (9 atoms, 4 bands): from 7 s (157 irreducible k-points) to 11 s (1,226 irreducible k-points) on 4 vCPUs (AMD EPYC), summing to 25 s.", "Together these used 23 vCPU-minutes."]}}